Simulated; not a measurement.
{"formula": "Sc6VO12", "space_group": "R-3", "property": "Bader charges", "method": {"name": "r²SCAN, with Bader's analysis of the density", "program": "our DFT code", "known_error": "In our tests on over 100 crystals, our DFT code's and VASP's mean charges of an element differed by 0.01 e in the median, and by about 0.3 e at most, in perchlorates, where our DFT code's match a calculation with all the electrons."}, "notes": ["Sites are numbered by element in the order of the structure's list, and are given only where an element's atoms differ by 0.05 e or more.", "A Bader charge is not an oxidation state: in a salt it's usually smaller, and in an alloy it also counts how the atoms share the space.", "Our own script averages the atoms' charges, and gives any maximum of the density on a bond between two like atoms of a non-metal or metalloid to those atoms.", "Electrons between the atoms, as in an electride, count as an atom's unless the density has a maximum there.", "The remaining notes are on the crystal's structure and ground state.", "Without a U, r²SCAN can turn an insulating oxide or halide with moments into a metal.", "r²SCAN can give a metal moments that are too large, or that the real one lacks, and can choose the wrong order."], "structure": {"cell": {"a": 9.141, "c": 8.687}, "sites": [["Sc", "18f", 0.04, 0.2554, 0.6435], ["V", "3a", 0, 0, 0], ["O", "18f", 0.0281, 0.2186, 0.3966], ["O", "18f", 0.0325, 0.1872, 0.8836]], "relaxed_in": "r²SCAN", "starting_structure": "a calculated one from the Alexandria database"}, "values": {"mean_charges_e": {"Sc": 2.11, "V": 2.42, "O": -1.26}, "charges_of_unlike_sites_e": {"O1": -1.32, "O2": -1.19}, "mean_basin_volumes_Å3": {"Sc": 8.4, "V": 6.2, "O": 12.8}}, "ground_state": {"method": "r²SCAN", "program": "our DFT code", "energy_above_hull_meV_per_atom": 100, "magnetic_order": "ferromagnetic"}, "notes_on_the_results": {"notes": ["The remaining notes are on the crystal's structure and ground state.", "The ground state's Fermi level lies about 0.2 eV below a gap of about 2.1 eV, with 1 hole between them for every 19 atoms."]}, "run_times": {"this_property": ["Our DFT code, r²SCAN single point with Bader charges (19 atoms, 8×8×8 k-mesh, spin-polarised): 47 s on 16 vCPUs (AMD EPYC)."]}}